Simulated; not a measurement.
{"formula": "As2S5", "space_group": "C2/c", "property": "orbital make-up of the electronic states", "method": {"name": "r²SCAN+rVV10, with Löwdin's projections of the states", "program": "our DFT code", "known_error": "In our tests on 61 crystals, our DFT code and VASP agreed within 0.05 eV on a centre and 1 point on a share nine times in ten, but another choice of orbitals often changes a share by 10 to 60% of itself, and typically moves a centre by 0.1 eV, or by 0.3 for an early metal's d and 0.7 for a metal's p."}, "notes": ["Our DFT code projects the states on free atoms' orbitals, made orthogonal by Löwdin's method, and our own script averages over energy, so counts and shares are approximate.", "A shell's centre is the mean energy of the middle 80% of its filled states, over all its element's atoms, and its marks are the means around their 10% and 90% points. Its count includes its share of the bonds, so a formally empty shell has one too.", "Energies are from the valence-band top, and states are counted down to −17 eV. A shell may have gaps between its marks, so its centre is a mean and needn't be a level. Weight in a distant band can pull a mark far out, and the centre too.", "The shares of the highest filled and the lowest empty state are means over any states that are degenerate with them. Those within 0.3 eV can differ, since a flatter band nearby can outweigh that state.", "The rest of the states lies in shells that aren't named, such as most elements' outer s, or in no orbital, as between the atoms.", "The remaining notes are on the crystal's structure and ground state.", "The gap in r²SCAN+rVV10 is typically 20 to 30% too narrow, by our tests."], "values": {"filled_shells": {"As 4s": {"electrons_per_atom": 1.8, "centre_eV": -10.29, "lower_mark_eV": -15.3, "upper_mark_eV": -2.1}, "As 4p": {"electrons_per_atom": 2.7, "centre_eV": null, "lower_mark_eV": null, "upper_mark_eV": -1.5}, "S 3p": {"electrons_per_atom": 4.3, "centre_eV": -3.15, "lower_mark_eV": -7.7, "upper_mark_eV": -0.6}}, "shares_within_0.3_eV_of_the_valence_band_top_percent": {"S 3p": 91, "As 4p": 4, "As 4s": 2, "the rest": 3}, "shares_within_0.3_eV_of_the_conduction_band_bottom_percent": {"S 3p": 74, "As 4p": 10, "As 4s": 2, "the rest": 14}, "shares_of_the_highest_filled_state_percent": {"S 3p": 97, "the rest": 2}, "shares_of_the_lowest_empty_state_percent": {"S 3p": 59, "As 4p": 20, "As 4s": 7, "the rest": 14}}, "structure": {"cell": {"a": 14.224, "b": 8.616, "c": 6.201, "beta": 112.05}, "sites": [["As", "8f", 0.1263, 0.0888, 0.2716], ["S", "4e", 0, 0.9137, 0.25], ["S", "8f", 0.0399, 0.4197, 0.4195], ["S", "8f", 0.223, 0.077, 0.665]], "relaxed_in": "r²SCAN+rVV10", "starting_structure": "a calculated one from the Open Quantum Materials Database"}, "ground_state": {"method": "r²SCAN+rVV10", "program": "our DFT code", "energy_above_hull_meV_per_atom": 67, "magnetic_order": "none"}, "notes_on_the_results": {"notes": ["Part of As 4p lies far down, among the s bands, which pull its lower mark down to −12.6 eV, and can pull its centre too, which comes out at −4.70 eV, so neither is given as a value."]}, "run_times": {"this_property": ["Our DFT code, r²SCAN+rVV10 single point with density of states (14 atoms, 80 k-points, 640-point k-mesh for the density of states): 27 s on 16 vCPUs (AMD EPYC)."]}}